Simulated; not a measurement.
{"formula": "Pd2AuGa", "space_group": "P4/mmm", "property": "optical response and colour of a metal", "method": {"name": "r²SCAN", "program": "dft", "known_error": "In our tests on 21 metals, its reflectance near 633 nm missed the measured one by 4 percentage points in the median, but by 19 to 28 in copper, TiN and AuAl₂, and in an earlier test by 38 in VN."}, "notes": ["The spectrum is that of independent particles, without local fields or spin–orbit coupling. The free electrons' damping isn't calculated, but taken as 0.1 eV. The transitions between bands are smeared by 0.1 eV, and their lifetimes, which would smooth peaks and dips, are left out.", "A reflectance is a flat surface's at normal incidence, and the colour is that of its mirror reflection in daylight. They and ε are means over polarisations. The film is free-standing and has that mean ε, and the sunlight is AM1.5G. The sphere is far smaller than the wavelength, and a value for a range is a mean over photon energy.", "r²SCAN puts the filled d bands of Au too high, so any transitions from them begin too low, in a true metal by some tenths of an eV.", "The lowest plasmon is taken as the first energy at which ε₁ rises through zero with an ε₂ under 2, or under 5 if that zero is sharp."], "values": {"unscreened_plasma_energy_of_free_electrons_eV": 6.57, "least_unscreened_plasma_energy_over_polarisations_eV": 6.23, "polarisation_of_plasmon_and_onset": "along c", "lowest_plasmon_eV": null, "interband_onset_eV": null, "reflectance_percent": {"450 nm": 51, "550 nm": 57, "633 nm": 62, "650 nm": 64}, "permittivity_at_633_nm": {"ε1": -7.2, "ε2": 12}, "interband_ε2": {"0.5 eV": 63, "0.75 eV": 27, "1 eV": 30, "1.25 eV": 23, "1.5 eV": 14, "2 eV": 12, "3 eV": 7.9, "5 eV": 5.4}, "plasmonic_quality_−ε1/ε2_at_633_nm": 0.6, "colour_CIELAB": {"L*": 80, "a*": 1, "b*": 6, "C*": 6}, "sunlight_absorbed_by_an_opaque_piece_percent": 32, "daylight_through_a_10_nm_film_percent": 34, "width_of_hyperbolic_range_eV": 0.0, "absorption_of_a_small_sphere_in_water_um2_per_um3": {"400 to 700 nm": 26, "700 to 1350 nm": 4.4}, "mean_interband_ε2_from_800_to_2500_nm": 29}, "structure": {"cell": {"a": 2.943, "c": 7.044}, "sites": [["Pd", "2g", 0, 0, 0.2823], ["Au", "1c", 0.5, 0.5, 0], ["Ga", "1d", 0.5, 0.5, 0.5]], "relaxed_in": "r²SCAN", "starting_structure": "a calculated one, made by putting other elements into a structure from the Materials Project or the Crystallography Open Database and relaxing it with the learned potential PET-OMat"}, "ground_state": {"method": "r²SCAN", "program": "dft", "energy_above_hull_meV_per_atom": 19, "magnetic_order": "none"}, "notes_on_the_results": {"notes": ["The free electrons' plasma energy is 6.57 eV (6.2 across c and 7.2 along c). The plasmon is given for light polarised along c, where the crystal conducts best. That polarisation's ε₁ first rises through zero at 3.67 eV, but with an ε₂ of 7.2 that is too damped to count as a plasmon. That polarisation has no plasmon up to 24 eV.", "Up to 8 eV, the mean ε₂ of the transitions between bands has a local peak of 61 at 0.4 eV. For light polarised along c, the ε₂ of the transitions between bands is already over 1 at 0.3 eV, the lowest energy that is looked at, so no onset is given.", "At 633 nm, depending on the polarisation, it reflects 60% across c and 66% along c, a contrast of 7 points by the unrounded values.", "The absorption of a small sphere of it in water has no strong, clear peak between 0.5 and 5 eV, but rises to 57 μm² per μm³ by 5 eV. The sphere's plasmon needs ε₁ near −3.5 and a small ε₂.", "From 3.92 eV to 4.62 eV, ε₁ is negative for one polarisation and positive for another. But to count as hyperbolic it has to be larger in size than ε₂ in both, and no such range is 0.05 eV wide. Within that stretch it comes nearest at 4.08 eV, where ε is 0.44 + 6.4i across c and −0.44 + 7.2i along c."]}, "run_times": {"this_property": ["r²SCAN single point with independent-particle optics (4 atoms, 968 k-points, 484-point k-mesh for the optics, 65 bands, k·p interpolation between the k-points): 33 s on 4 vCPUs (AMD EPYC)."]}}